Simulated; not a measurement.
{"formula": "VAu2", "space_group": "I4/mmm", "property": "relaxed structure and ground state", "method": {"name": "vdW-DF2", "program": "VASP 6.6.1", "in_general": "The crystal is relaxed with density functional theory in VASP, a plane-wave PAW code, using vdW-DF2, a nonlocal van der Waals functional, with spin. DFT starts from a learned potential's guess (PET-MAD or PET-OMat) where that lies near the starting structure, and from the starting structure too where the guess goes far. A few collinear magnetic orders are tried wherever a moment survives, and the relaxation keeps the starting symmetry unless such an order lowers it. All this is at 0 K, for perfectly ordered crystals, without zero-point energy, spin–orbit coupling or a Hubbard U. VASP gives the energies, forces and stresses, and our own optimiser moves the atoms and the cell, with the stress corrected for the finite cutoff.", "caveats": ["This functional's exchange is a GGA's, which makes a magnetic insulator's gap far too narrow, or closes it. In our test rev-vdW-DF2 gave NiCl₂ 1.0 eV, where HSE06 gave 4.2.", "It is sometimes given in Amm2, a subgroup of this structure's Cmcm."]}, "notes": ["This functional's exchange is a GGA's, which makes a magnetic insulator's gap far too narrow, or closes it. In our test rev-vdW-DF2 gave NiCl₂ 1.0 eV, where HSE06 gave 4.2."], "structure": {"cell": {"a": 3.561, "c": 8.953}, "sites": [["V", "2a", 0, 0, 0], ["Au", "4e", 0, 0, 0.339]], "relaxed_in": "vdW-DF2", "starting_structure": "a measured one from the Crystallography Open Database", "before_relaxation": {"space_group": "Cmcm", "cell": {"a": 8.482, "b": 4.81, "c": 4.684}, "sites": [["V", "4c", 0, 0.22, 0.25], ["Au", "8g", 0.17, 0.72, 0.25]]}}, "values": {"volume_Å3_per_atom": 18.92, "density_g_per_cm3": 13.01, "formation_energy_eV_per_atom": -0.013, "band_gap_eV": 0.0, "magnetic_order": "antiferromagnetic", "net_spin_moment_μB_per_formula_unit": 0.0, "largest_atomic_spin_moment_μB": 2.26}, "measured": ["Measured at an unlisted temperature, in space group Cmcm: a = 8.482 Å, b = 4.810 Å and c = 4.684 Å (Zeitschrift für Metallkunde 53, 433, 1962; COD 1510476). The relaxed volume is 18.8% larger. The relaxed crystal is more symmetric than the measured one: its cell's shape differs by strains of up to 1.5%, and its atoms are displaced by up to 0.16 Å. The measured crystal has twice as many atoms in its primitive cell."], "notes_on_the_results": {"notes": ["Relaxed VAu₂: space group I4/mmm, 3 atoms in the primitive cell, 18.92 Å³ per atom, 13.01 g/cm³", "The crystal began in space group Cmcm with 6 atoms in the primitive cell, and ended within 0.03 Å of this higher symmetry.", "Neighbours: V has 10 Au (8 at 2.90 and 2 at 3.03 Å). Au has 5 Au (1 at 2.88 and 4 at 2.98 Å) and 5 V (4 at 2.90 and 1 at 3.03 Å). The shortest V–V distance is 3.56 Å.", "DFT ends in this structure both from the starting structure and from a learned potential's guess.", "Formation energy: −0.013 eV per atom, from bcc V (space group Im-3m) and fcc Au (space group Fm-3m).", "Magnetism: antiferromagnetic, with no net moment. Spins are opposed in half of the V–V pairs at 3.56 Å and in all at 5.04 Å. The spins form alternating (101) layers, 3.3 Å apart. The moments within atomic spheres, whose radii are about 0.4 of each atom's shortest bond and so grow with it, are V ±2.26 μB.", "This is the lowest state found from 15 collinear starts. On the structure relaxed from parallel spins, rougher runs with fewer k-points give the states these energies in meV per V, by the share of V–V pairs that are opposed: this order (half at 3.53 Å, all at 5.00 Å and half at 5.17 Å), −95; half at 3.53 Å, half at 5.00 Å and 1/4 at 5.17 Å, −67; half at 3.53 Å, half at 5.00 Å and 3/4 at 5.17 Å, −62; half at 3.53 Å, half at 5.00 Å and half at 5.17 Å, −59; all at 3.53 Å, none at 5.00 Å and half at 5.17 Å, −43; parallel, 0. With each relaxed and with the full k-points, this state lies 96 meV per V below parallel spins. The list leaves out further states, from −57 up.", "This order strains the crystal by up to 2.2%, which is averaged out in the structure above.", "Band gap (vdW-DF2): none, so it is a metal. The density of states at the Fermi level, averaged over about 0.1 eV, is 0.60 per eV per atom."]}, "run_times": {"this_calculation": ["VASP, vdW-DF2 single point, 22 runs: from 47 s (6 atoms, 200 k-points, light settings) to 11 min (12 atoms, 150 k-points, spin-polarised, light settings) on 16 vCPUs, summing to 1.7 h.", "VASP, vdW-DF2 single point (24 atoms, 60 k-points, spin-polarised, light settings): 9.6 min on 32 vCPUs (Intel Xeon).", "The learned potential PET-OMat, finite-difference Hessian to precondition DFT's relaxation, 8 runs: from 7 s (6 atoms) to 11 s (12 atoms) on 4 vCPUs, summing to 66 s.", "VASP, vdW-DF2 relaxation, 8 runs (spin-polarised): from 3.8 min (6 atoms, 72 k-points, 3 steps) to 67 min (12 atoms, 240 k-points, 3 steps) on 16 vCPUs, summing to 3.1 h.", "VASP, vdW-DF2 single point with band energies (6 atoms, 432 k-points, bands at 484 k-points, spin-polarised): 12 min on 16 vCPUs (AMD EPYC).", "Together these used 85 vCPU-hours."]}}